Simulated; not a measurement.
{"formula": "FeIr2Cu", "space_group": "C2/m", "property": "magnetic ground state among collinear orders", "method": {"name": "r²SCAN", "program": "dft", "known_error": "On metals of V to Ni other than oxides and halides in our tests, it told rightly whether a magnet has a net moment or is an antiferromagnet in 82 of 96, made strong magnets' net moments 14% too large on average, and gave moments to 13 of 22 that have no magnetic order. Its competing phases and elements may have used any of our builds. Put on one zero, their energies agreed within 0.13 meV per atom in nine of ten, but about one magnetic run in fifty ended in another state."}, "notes": ["The moments are spins alone, and a site's is that within a sphere whose radius is about 0.4 of its atom's shortest bond.", "The values with spin–orbit coupling rest on a further run, with no atom moved and the spins started along c. All the others leave it out.", "r²SCAN puts the magnetic metals Cr, Fe and Co too low in energy beside many of their compounds, so one that has been made can seem unstable, most of all where that element is among its competing phases.", "Plain r²SCAN's moments in the antiferromagnetic metals that we tested were about right where the measured ones are large, but 1 to 2 μB too high where those are about 2 μB or less. Plain r²SCAN also gives moments, small or large, to many metals that have no magnetic order."], "caution": "Some of these results are doubtful; see the notes after them.", "values": {"magnetic_order": "antiferromagnetic", "kind_of_order_is_decided_in_this_method": true, "net_moment_μB_per_formula_unit": 0.0, "site_moments_μB": {"Fe": [3.23, -3.23], "Ir": [0.23, -0.23]}, "with_spin_orbit": {"sizes_of_spin_moments_μB": {"Fe": 3.22, "Ir": 0.22}}, "without_it_on_the_same_k_points": {"sizes_of_spin_moments_μB": {"Fe": 3.23, "Ir": 0.23}}, "list_of_orders": [{"order": "the ground state's order (spins opposed in none of the Fe–Fe pairs at 2.71 Å, none at 4.50 Å and all at 4.67 Å)", "energy_meV_per_magnetic_atom": -11.8}, {"order": "parallel spins", "energy_meV_per_magnetic_atom": 0}, {"order": "spins opposed in half of the Fe–Fe pairs at 2.71 Å, 1/4 at 4.50 Å and none at 4.67 Å", "energy_meV_per_magnetic_atom": 7.9}, {"order": "spins opposed in none of the Fe–Fe pairs at 2.71 Å, all at 4.50 Å and all at 4.67 Å", "energy_meV_per_magnetic_atom": 13.6}, {"order": "spins opposed in all of the Fe–Fe pairs at 2.71 Å, half at 4.50 Å and none at 4.67 Å", "energy_meV_per_magnetic_atom": 59}]}, "structure": {"cell": {"a": 8.552, "b": 2.703, "c": 4.676, "beta": 100.63}, "sites": [["Fe", "2a", 0, 0, 0], ["Ir", "4i", 0.2532, 0, 0.7494], ["Cu", "2d", 0, 0.5, 0.5]], "relaxed_in": "r²SCAN", "starting_structure": "a calculated one from the Alexandria database"}, "ground_state": {"method": "r²SCAN", "program": "dft", "energy_above_hull_meV_per_atom": 73}, "notes_on_the_results": {"notes": ["By their coarse meshes of k-points, the list's energies can be several meV off.", "Spins are parallel out to 4.48 Å, and opposed in all of the Fe–Fe pairs at 4.68 Å and in 2/3 at 5.40 Å. The spins form alternating (001) layers, 4.6 Å apart.", "This is the lowest state found from 11 collinear starts. The list's distances and energies, per Fe, are from rougher runs with fewer k-points, on the structure relaxed from parallel spins. With the two compared states relaxed and with the full k-points, this state lies 10.4 meV per Fe below parallel spins. The list leaves out further states, from +23 up."]}}